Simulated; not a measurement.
{"formula": "Pd2ZrSn", "space_group": "P6_3/mmc", "property": "relaxed structure and formation energy", "method": {"name": "r²SCAN", "program": "dft", "known_error": "On alloys and other crystals with few anions or none in our tests, it missed measured formation enthalpies by 0.05 eV per atom and volumes by 1.5% on average. Its competing phases and elements may have used any of our builds. Put on one zero, their energies agreed within 0.13 meV per atom in nine of ten, but about one magnetic run in fifty ended in another state."}, "notes": ["A learned potential took the relaxation's first steps, and DFT finished it. No distortion of lower symmetry was looked for, except any that an order of spins or orbitals brings, so the crystal may be unstable against one.", "The values with spin–orbit coupling rest on a further run, with no atom moved. All the others leave it out.", "The hull is built from a list of measured and predicted phases of these elements, in the same method. Most of those were relaxed by a learned potential and then loosely by DFT, which in a few left the potential's cell as it was.", "In our tests the cohesive energies of 22 transition metals missed by 0.4 eV per atom on average, and a compound carries its elements' errors in proportion.", "The states at the Fermi level are averaged over about 0.1 eV.", "r²SCAN puts grey tin, the reference for Sn, about 0.1 eV per atom too far below white tin, the metal (against the real difference in Mehl et al., arXiv:2010.07168). So a metal's formation energy can be about 0.1 eV too high for each Sn atom, as our fit to measured intermetallics also finds, with a wide scatter. That changes its energy above the hull only where elemental Sn is a competing phase."], "structure": {"cell": {"a": 4.48, "c": 8.543}, "sites": [["Pd", "4f", "1/3", "2/3", 0.589], ["Zr", "2c", "1/3", "2/3", 0.25], ["Sn", "2a", 0, 0, 0]], "relaxed_in": "r²SCAN", "before_relaxation": {"source": "a calculated one from the Alexandria database", "space_group": "P6_3/mmc", "cell": {"a": 4.513, "c": 8.596}, "sites": [["Pd", "4f", "1/3", "2/3", 0.5892], ["Zr", "2c", "1/3", "2/3", 0.25], ["Sn", "2a", 0, 0, 0]]}}, "values": {"formation_energy_eV_per_atom": -0.725, "energy_above_hull_meV_per_atom": 73, "cohesive_energy_eV_per_atom": 5.01, "band_gap_eV": 0.0, "states_at_fermi_level_per_eV_per_atom": 0.68, "unenhanced_sommerfeld_coefficient_mJ_per_K2_per_mol_of_atoms": 1.6, "density_g_per_cm3": 9.46, "volume_Å3_per_atom": 18.56, "magnetic_order": "none", "formation_energy_with_spin_orbit_eV_per_atom": -0.723, "band_gap_with_spin_orbit_eV": 0.0, "states_at_fermi_level_with_spin_orbit_per_eV_per_atom": 0.67, "dimensions_of_bonding": 3, "is_polar": false, "nearest_neighbours_Å": {"Pd–Sn": 2.7, "Pd–Zr": 2.9}, "neighbours": {"Pd": "3 Sn at 2.70 Å, 4 Pd (1 at 2.75 and 3 at 3.00 Å) and 4 Zr (1 at 2.90 and 3 at 2.93 Å)", "Zr": "8 Pd (2 at 2.90 and 6 at 2.93 Å) and 6 Sn at 3.35 Å", "Sn": "6 Pd at 2.70 Å and 6 Zr at 3.35 Å"}, "lowest_mixture_of_other_formulas": [{"formula": "ZrPdSn", "space_group": "F-43m", "share_of_atoms": 0.5, "formation_energy_eV_per_atom": -0.863, "structure_is_from": "the Materials Project"}, {"formula": "ZrPd3", "space_group": "P6_3/mmc", "share_of_atoms": 0.333, "formation_energy_eV_per_atom": -0.847, "structure_is_from": "the Materials Project"}, {"formula": "PdSn", "space_group": "Pnma", "share_of_atoms": 0.167, "formation_energy_eV_per_atom": -0.503, "structure_is_from": "the Materials Project"}], "energy_above_that_mixture_meV_per_atom": 73}, "notes_on_the_results": {"notes": ["The formation energy is relative to fcc Pd (ferromagnetic in r²SCAN, unlike the real metal; the moments lower that metal by about 10 meV per Pd atom), ω-Zr (lower in r²SCAN than its usual form) and grey Sn.", "Another structure of this formula, one from the Materials Project in space group Fm-3m, lies 25 meV per atom below the crystal. That structure has a formation energy of −0.750 eV per atom and 17.9 Å³ per atom, and is listed with 4 atoms in its primitive cell. On its own mesh of k-points, that structure's gap is zero in r²SCAN.", "No lower state came from starting with parallel or opposed spins."]}, "run_times": {"relaxation_and_ground_state": ["The learned potential PET-MAD, first guess at the structure, which DFT may not use (8 atoms): 15 s on 4 vCPUs (AMD EPYC).", "r²SCAN single point, 8 runs: from 9 s (8 atoms, 256 k-points, light settings) to 46 s (16 atoms, 128 k-points, spin-polarised, light settings) on 4 vCPUs (Intel Xeon), summing to 2.5 min.", "r²SCAN single point, 2 runs (16 atoms, 128 k-points, spin-polarised, light settings): 12 to 19 s each on 16 vCPUs.", "r²SCAN relaxation (8 atoms, 405 k-points, 5 steps): 20 s on 4 vCPUs (Intel Xeon).", "r²SCAN single point with band energies (8 atoms, 405 k-points, bands at 147 k-points): 30 s on 4 vCPUs (Intel Xeon).", "r²SCAN single point with density of states (8 atoms, 196 k-points, 1,568-point k-mesh for the density of states): 22 s on 4 vCPUs (Intel Xeon).", "r²SCAN+SOC single point with density of states (8 atoms, 196 k-points, 1,568-point k-mesh for the density of states): 13 s on 16 vCPUs (AMD EPYC).", "Together these used 27 vCPU-minutes."]}}